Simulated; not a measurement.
{"formula": "Sr2Ga7Sn", "space_group": "P-4m2", "property": "electric field gradients and quadrupole couplings", "method": {"name": "r²SCAN", "program": "dft", "known_error": "In our tests on 74 crystals, 83 quadrupole couplings of various elements lay typically 10% from the measured ones, and within 25% four times in five, though small ones can be far off."}, "notes": ["The gradients are for atoms at rest. Vzz is the tensor's principal value of largest size. A coupling is the size of eQVzz/h, for the isotope's tabulated quadrupole moment Q (Stone, IAEA, INDC(NDS)-0833, 2021). A site's number counts its element's sites in the structure's order.", "Spin–orbit coupling is left out, which can move the gradients at and beside Sn. In our tests it moved some heavy elements' by next to nothing, and Bi's in Bi₂Se₃ by over half.", "The remaining notes are on the crystal's structure and ground state.", "r²SCAN puts grey tin, the reference for Sn, about 0.1 eV per atom too far below white tin, the metal (against the real difference in Mehl et al., arXiv:2010.07168). So a metal's formation energy can be about 0.1 eV too high for each Sn atom, as our fit to measured intermetallics also finds, with a wide scatter. That changes its energy above the hull only where elemental Sn is a competing phase."], "caution": "Some of these results are doubtful; see the notes after them.", "structure": {"cell": {"a": 4.577, "c": 10.643}, "sites": [["Sr", "2g", 0, 0.5, 0.2388], ["Ga", "1a", 0, 0, 0], ["Ga", "1b", 0.5, 0.5, 0], ["Ga", "1c", 0.5, 0.5, 0.5], ["Ga", "2g", 0, 0.5, 0.6412], ["Ga", "2g", 0, 0.5, 0.8759], ["Sn", "1d", 0, 0, 0.5]], "relaxed_in": "r²SCAN", "starting_structure": "a calculated one from the Alexandria database"}, "values": {"sites": {"Sr": {"Vzz_1e21_V_per_m2": 1.41, "asymmetry": 0.32, "isotope": "87Sr", "quadrupole_coupling_size_MHz": 10.4, "highest_NQR_line_MHz": 1.72}, "Ga1": {"Vzz_1e21_V_per_m2": -5.86, "asymmetry": 0.0, "Vzz_axis": "along c", "isotope": "69Ga", "quadrupole_coupling_size_MHz": 24.2, "highest_NQR_line_MHz": 12.1}, "Ga2": {"Vzz_1e21_V_per_m2": -6.18, "asymmetry": 0.0, "Vzz_axis": "along c", "isotope": "69Ga", "quadrupole_coupling_size_MHz": 25.6, "highest_NQR_line_MHz": 12.8}, "Ga3": {"Vzz_1e21_V_per_m2": -6.13, "asymmetry": 0.0, "Vzz_axis": "along c", "isotope": "69Ga", "quadrupole_coupling_size_MHz": 25.3, "highest_NQR_line_MHz": 12.7}, "Ga4": {"Vzz_1e21_V_per_m2": -3.69, "asymmetry": 0.49, "Vzz_axis": "along c (towards a neighbouring Ga)", "isotope": "69Ga", "quadrupole_coupling_size_MHz": 15.2, "highest_NQR_line_MHz": 7.92}, "Ga5": {"Vzz_1e21_V_per_m2": -1.12, "asymmetry": 0.1, "Vzz_axis": "along c (towards a neighbouring Ga)", "isotope": "69Ga", "quadrupole_coupling_size_MHz": 4.64, "highest_NQR_line_MHz": 2.32}, "Sn": {"Vzz_1e21_V_per_m2": -12.7, "asymmetry": 0.0}}}, "ground_state": {"method": "r²SCAN", "program": "dft", "energy_above_hull_meV_per_atom": 39, "magnetic_order": "none"}, "notes_on_the_results": {"notes": ["At Ga5, a coarser mesh of k-points changes the gradient by 9%.", "By Löwdin's projections, Ga1's p orbital along the axis of Vzz holds 0.77 electrons, and the two across it 0.61 each on average; Ga2's p orbital along the axis of Vzz holds 0.78 electrons, and the two across it 0.61 each on average; Ga3's p orbital along the axis of Vzz holds 0.77 electrons, and the two across it 0.60 each on average. These counts move charge from anions to cations, so they compare only between sites with like neighbours, and to about 0.03 electron. In our tests an imbalance of under 0.2 electron followed the gradient poorly.", "At Sr and Sn, a coarser mesh of k-points may change the gradient by up to a quarter, or by 0.04 × 10²¹ V/m² where it is small."]}, "run_times": {"this_property": ["r²SCAN single point with electric field gradients (10 atoms, 1,800 k-points): 33 s on 16 vCPUs (AMD EPYC).", "r²SCAN single point with electric field gradients (10 atoms, 784 k-points): 46 s on 4 vCPUs (AMD EPYC).", "r²SCAN single point (10 atoms, 384 k-points): 38 s on 4 vCPUs (AMD EPYC).", "Together these used 14 vCPU-minutes."]}}